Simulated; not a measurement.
{"material": "amorphous SiO₂/largely crystalline HfO₂ with an oxide layer of 50% Mg and 50% Y", "family": "dipole layers between amorphous silica and largely crystalline hafnia", "design": {"dopant": "Mg", "codopant": "Y", "share": 50}, "added_cations_1e14_per_cm2": {"Mg": 3.63, "Y": 3.63}, "method": "Learned potentials made this structure. NEP89 quenched the two films, and PET-MAD relaxed them, and then, with every mass set to 25 u, melted the middle of the stack at 5000 K, held it at 3200 K for 4.5 ps, cooled it to 1400 K in 9 ps and then to 100 K, and relaxed it. r²SCAN at 500 eV (PAW, Γ point, dipole correction) then relaxed it for up to 12 steps, towards 0.12 eV/Å. Atoms tagged 0 stayed where the potentials put them, and those tagged 2 moved as one body. The undoped stacks' and crystalline oxides' values were calculated beforehand in the DFT code, with the same PAW files. A threshold shift is the vacuum step of a blank, which is the same stack with a layer of HfO₂, less this stack's.", "check_against_measurements": "This method missed its check: for six elements, differences between mean shifts were 0.32 V off, where 0.25 was allowed and predicting no change gives 0.44. That supports a large change's direction, and not its size. The other quantities are unchecked. Measured with Y alone, in other stacks: −0.14 V for 0.1 nm of its oxide, and −0.22 V for 0.7 nm (Zheng et al., IEEE Transactions on Electron Devices, 2022).", "limits": "There is no silicon channel, gate metal or fixed charge, and the layer was put at the interface by hand. The potentials have no explicit long-range electrostatics. PET-MAD's energies favour large dipoles more than r²SCAN's do, so it probably exaggerates differences between layers. The slab's free faces can set its gap. The melt's height is fixed by an assumed volume for each oxide, which the added thickness mostly repeats.", "note": "This is one small glass. Its step scatters from glass to glass by 0.6 to 1.2 V, depending on the layer, so only the mean of many is a prediction. A state's shares are as the DFT code divides it among the atoms, and another division would give other shares.", "zero_of_the_shifts": "The blank only adds HfO₂ to HfO₂, which should shift nothing, yet its vacuum step lies 0.26 ± 0.05 V from that of the stack with no layer, for an unknown cause. So the zero of these shifts is unsure by about that much, and those from the blank were mostly more negative than the measured ones.", "threshold_shift_of_all_cells_V": {"mean": -0.422, "standard_error": 0.072, "cells": 128, "mean_from_the_stack_with_no_layer": -0.158}, "r2SCAN": {"vacuum_step_hafnia_less_silica_eV": -0.89, "slab_gap_eV": 4.387, "highest_filled_state_shares": {"Si": 0.03, "O": 0.94, "Hf": 0.01, "Y": 0.0, "Mg": 0.01}, "lowest_empty_state_shares": {"Si": 0.0, "O": 0.4, "Hf": 0.59, "Y": 0.01, "Mg": 0.0}, "threshold_shift_V": -0.503, "largest_force_left_eV_per_angstrom": 0.108, "dopants": {"Mg": {"effective_coordination_number": 3.95, "oxygen_bond_angstrom": 2.016, "share_of_its_oxygens_on_Si": 0.6, "share_of_its_oxygens_on_Hf": 0.47}, "Y": {"effective_coordination_number": 5.19, "oxygen_bond_angstrom": 2.243, "share_of_its_oxygens_on_Si": 0.5, "share_of_its_oxygens_on_Hf": 0.64}}, "Si_O_Si_bridges": 39, "oxygens_on_one_Si": 17, "O_O_bonds": 0}, "structure_from_the_learned_potentials": {"cell_angstrom": [10.5, 10.5, 29.0], "elements": "Si O O O O O O O O O Si Si O Si O O O O O Si O O Si Si Si O O Si O O O O O Si Si Si Si O O O Si O Si O O Si O Si O O O O O O O Si Si O O Si O Si Si O O Si O O O O O Si Hf Hf O Hf Hf O O O Hf O Hf O O O O O O O O O O O Hf Hf O O O O O O O O O O O Hf O O O Hf O Hf Hf O Hf O O Hf O Hf Hf O O Hf O O Hf O O Hf Hf O Hf O O O Hf O Hf O O Hf O O Y Mg O Y Mg Mg O O Y O O O Y O O Mg", "tags": "010010000000111110100001100110100011110101010110101010110010011000011110111212122212222222211122112221121221121212111212122211122111212111121221111111111111111111", "positions_angstrom": [[1.001, 0.464, 6.447], [0.59, 8.985, 10.148], [0.733, 9.462, 5.82], [10.414, 1.648, 6.106], [4.62, 2.891, 14.82], [9.079, 9.995, 8.784], [3.467, 5.588, 7.659], [7.79, 6.24, 5.459], [2.524, 7.428, 5.834], [0.857, 7.606, 7.772], [3.625, 1.691, 6.911], [9.263, 5.832, 6.042], [3.024, 3.584, 16.609], [5.734, 8.473, 10.895], [4.676, 1.078, 10.793], [8.017, 2.511, 15.923], [3.376, 0.879, 16.108], [1.061, 4.887, 8.008], [10.037, 2.24, 12.47], [0.24, 6.236, 8.402], [2.949, 3.075, 7.397], [9.174, 3.035, 8.139], [0.988, 7.881, 6.169], [8.713, 3.128, 11.957], [3.841, 4.599, 11.044], [4.939, 6.402, 5.511], [7.831, 2.153, 6.081], [0.292, 0.898, 11.886], [0.203, 6.067, 10.027], [4.55, 7.909, 7.591], [4.731, 9.232, 9.831], [6.599, 3.22, 8.139], [0.977, 0.293, 8.053], [2.572, 4.368, 8.272], [8.096, 4.072, 15.832], [0.084, 10.277, 9.293], [0.048, 5.692, 11.633], [7.25, 9.057, 10.652], [10.41, 6.859, 5.449], [6.898, 6.186, 12.211], [3.802, 6.824, 6.626], [8.188, 2.56, 10.48], [9.294, 2.764, 6.515], [7.705, 4.934, 9.739], [5.089, 1.95, 6.243], [6.624, 5.534, 10.797], [2.902, 4.076, 9.811], [7.906, 3.385, 9.116], [1.867, 1.115, 12.091], [3.947, 0.714, 8.144], [4.577, 0.426, 13.538], [9.305, 6.053, 7.666], [10.495, 1.018, 10.301], [6.349, 5.993, 7.621], [3.57, 6.116, 11.363], [3.193, 2.387, 15.472], [7.565, 9.588, 9.115], [6.233, 4.165, 5.684], [10.322, 9.936, 12.435], [6.339, 5.727, 6.014], [6.504, 0.295, 8.889], [4.937, 0.33, 9.389], [0.634, 8.659, 11.772], [2.498, 0.951, 5.999], [7.126, 8.416, 8.096], [6.422, 2.822, 6.552], [9.533, 4.225, 5.789], [1.166, 4.933, 12.56], [5.886, 6.976, 9.978], [5.453, 4.4, 10.731], [2.185, 8.714, 12.213], [5.906, 7.376, 8.326], [9.807, 6.2, 16.914], [8.78, 8.726, 19.37], [3.231, 9.714, 19.875], [8.736, 7.153, 23.122], [4.791, 4.656, 15.958], [1.732, 8.407, 21.538], [3.904, 7.34, 19.566], [1.735, 0.433, 21.732], [3.485, 9.819, 22.022], [5.234, 8.407, 21.54], [6.927, 8.413, 16.669], [10.488, 6.003, 23.546], [3.485, 3.196, 23.493], [8.735, 5.681, 21.736], [10.485, 8.443, 23.494], [5.233, 3.157, 21.536], [6.981, 3.195, 23.492], [6.984, 8.446, 23.497], [3.486, 0.756, 23.546], [5.888, 7.971, 14.932], [4.85, 0.687, 18.676], [9.37, 4.833, 15.114], [3.485, 4.568, 22.021], [10.485, 9.818, 22.024], [4.654, 8.997, 17.271], [1.994, 9.0, 17.701], [10.486, 3.195, 23.491], [6.984, 0.756, 23.551], [1.735, 3.158, 21.536], [9.41, 7.019, 18.665], [0.1, 9.339, 19.864], [3.486, 6.006, 23.549], [10.494, 4.213, 19.791], [8.734, 8.408, 21.54], [5.237, 0.432, 21.732], [4.774, 9.821, 15.159], [1.942, 2.643, 14.489], [5.234, 5.682, 21.733], [3.159, 8.567, 14.983], [6.984, 9.818, 22.026], [6.448, 7.469, 18.533], [1.736, 7.153, 23.12], [2.96, 0.376, 18.103], [6.976, 9.659, 19.966], [5.165, 9.026, 19.288], [8.734, 0.431, 21.737], [5.047, 8.501, 12.294], [5.236, 1.903, 23.12], [6.849, 4.63, 19.908], [8.735, 1.904, 23.121], [5.234, 7.153, 23.122], [6.983, 6.006, 23.546], [1.74, 6.352, 18.437], [2.742, 7.406, 16.533], [2.106, 2.041, 18.625], [10.486, 0.756, 23.547], [1.736, 1.905, 23.12], [0.534, 4.422, 17.137], [6.726, 4.879, 15.259], [1.865, 8.037, 19.487], [6.983, 4.569, 22.021], [8.348, 4.685, 17.418], [10.486, 4.569, 22.021], [7.644, 2.144, 18.788], [8.336, 9.611, 17.638], [3.635, 4.478, 19.734], [5.115, 5.797, 18.998], [1.738, 5.683, 21.73], [8.549, 3.796, 19.232], [3.481, 8.446, 23.492], [8.734, 3.157, 21.538], [1.728, 4.068, 18.694], [3.304, 5.746, 14.895], [5.467, 4.096, 17.771], [3.495, 7.204, 13.172], [7.71, 0.999, 17.051], [4.309, 6.238, 17.185], [5.403, 2.277, 12.692], [3.42, 10.346, 12.024], [7.227, 6.558, 14.177], [8.326, 7.211, 15.886], [10.429, 7.243, 12.212], [5.477, 2.6, 19.359], [7.438, 2.976, 12.886], [9.288, 4.662, 11.811], [3.655, 3.544, 12.246], [1.189, 4.674, 15.015], [0.936, 6.79, 15.836], [6.535, 10.326, 15.96], [1.836, 3.006, 12.559]]}, "structure_after_r2SCAN": {"cell_angstrom": [10.5, 10.5, 29.0], "elements": "Si O O O O O O O O O Si Si O Si O O O O O Si O O Si Si Si O O Si O O O O O Si Si Si Si O O O Si O Si O O Si O Si O O O O O O O Si Si O O Si O Si Si O O Si O O O O O Si Hf Hf O Hf Hf O O O Hf O Hf O O O O O O O O O O O Hf Hf O O O O O O O O O O O Hf O O O Hf O Hf Hf O Hf O O Hf O Hf Hf O O Hf O O Hf O O Hf Hf O Hf O O O Hf O Hf O O Hf O O Y Mg O Y Mg Mg O O Y O O O Y O O Mg", "tags": "010010000000111110100001100110100011110101010110101010110010011000011110111212122212222222211122112221121221121212111212122211122111212111121221111111111111111111", "positions_angstrom": [[1.001, 0.464, 6.447], [0.572, 9.046, 10.137], [0.733, 9.462, 5.82], [10.414, 1.648, 6.106], [4.633, 3.148, 14.752], [9.079, 9.995, 8.784], [3.467, 5.588, 7.659], [7.79, 6.24, 5.459], [2.524, 7.428, 5.834], [0.857, 7.606, 7.772], [3.625, 1.691, 6.911], [9.263, 5.832, 6.042], [3.053, 3.861, 16.544], [5.737, 8.494, 10.899], [4.662, 1.142, 10.752], [8.041, 2.836, 15.864], [3.364, 1.154, 16.021], [1.061, 4.887, 8.008], [9.99, 2.333, 12.46], [0.24, 6.236, 8.402], [2.949, 3.075, 7.397], [9.174, 3.035, 8.139], [0.988, 7.881, 6.169], [8.686, 3.233, 11.954], [3.837, 4.697, 11.032], [4.939, 6.402, 5.511], [7.831, 2.153, 6.081], [0.245, 1.007, 11.86], [0.201, 6.134, 10.018], [4.55, 7.909, 7.591], [4.738, 9.251, 9.834], [6.599, 3.22, 8.139], [0.977, 0.293, 8.053], [2.572, 4.368, 8.272], [8.113, 4.394, 15.756], [0.065, 10.33, 9.292], [0.025, 5.802, 11.62], [7.256, 9.069, 10.651], [10.41, 6.859, 5.449], [6.963, 6.308, 12.16], [3.802, 6.824, 6.626], [8.164, 2.593, 10.499], [9.294, 2.764, 6.515], [7.698, 4.946, 9.72], [5.089, 1.95, 6.243], [6.652, 5.588, 10.788], [2.92, 4.117, 9.808], [7.906, 3.385, 9.116], [1.81, 1.25, 12.072], [3.947, 0.714, 8.144], [4.535, 0.624, 13.462], [9.305, 6.053, 7.666], [10.466, 1.094, 10.268], [6.349, 5.993, 7.621], [3.583, 6.225, 11.301], [3.205, 2.665, 15.408], [7.565, 9.588, 9.115], [6.233, 4.165, 5.684], [10.265, 10.044, 12.404], [6.339, 5.727, 6.014], [6.504, 0.295, 8.889], [4.939, 0.345, 9.387], [0.589, 8.77, 11.757], [2.498, 0.951, 5.999], [7.126, 8.416, 8.096], [6.422, 2.822, 6.552], [9.533, 4.225, 5.789], [1.168, 5.091, 12.535], [5.888, 6.999, 9.968], [5.462, 4.466, 10.781], [2.138, 8.867, 12.18], [5.906, 7.376, 8.326], [9.834, 6.546, 16.837], [8.757, 9.116, 19.257], [3.188, 10.106, 19.758], [8.698, 7.612, 22.996], [4.792, 4.949, 15.878], [1.694, 8.866, 21.412], [3.875, 7.736, 19.435], [1.698, 0.892, 21.606], [3.447, 10.279, 21.895], [5.197, 8.867, 21.414], [6.985, 8.733, 16.564], [10.45, 6.462, 23.419], [3.447, 3.656, 23.366], [8.697, 6.14, 21.61], [10.447, 8.902, 23.368], [5.195, 3.616, 21.41], [6.943, 3.654, 23.366], [6.946, 8.905, 23.371], [3.448, 1.216, 23.42], [5.928, 8.24, 14.892], [4.8, 1.071, 18.558], [9.377, 5.145, 15.019], [3.447, 5.027, 21.895], [10.447, 10.277, 21.898], [4.611, 9.353, 17.176], [1.965, 9.358, 17.587], [10.448, 3.654, 23.364], [6.946, 1.215, 23.425], [1.698, 3.617, 21.41], [9.41, 7.409, 18.566], [0.07, 9.758, 19.734], [3.448, 6.465, 23.422], [10.457, 4.632, 19.689], [8.696, 8.867, 21.414], [5.199, 0.891, 21.606], [4.764, 10.052, 15.097], [1.921, 2.881, 14.464], [5.196, 6.141, 21.607], [3.178, 8.789, 14.874], [6.947, 10.277, 21.9], [6.446, 7.858, 18.441], [1.699, 7.612, 22.994], [2.907, 0.744, 18.005], [6.947, 10.082, 19.835], [5.14, 9.425, 19.166], [8.696, 0.89, 21.611], [5.066, 8.555, 12.304], [5.198, 2.362, 22.994], [6.83, 5.048, 19.789], [8.697, 2.363, 22.995], [5.196, 7.612, 22.996], [6.945, 6.466, 23.42], [1.721, 6.731, 18.322], [2.716, 7.72, 16.474], [2.031, 2.39, 18.543], [10.448, 1.215, 23.42], [1.698, 2.364, 22.993], [0.544, 4.743, 17.068], [6.733, 5.176, 15.191], [1.823, 8.43, 19.38], [6.946, 5.028, 21.895], [8.372, 5.031, 17.326], [10.448, 5.028, 21.894], [7.61, 2.514, 18.717], [8.369, 9.976, 17.516], [3.605, 4.882, 19.626], [5.101, 6.189, 18.885], [1.7, 6.142, 21.603], [8.515, 4.162, 19.158], [3.443, 8.906, 23.365], [8.696, 3.616, 21.411], [1.702, 4.42, 18.647], [3.288, 5.97, 14.817], [5.469, 4.454, 17.69], [3.418, 7.353, 13.104], [7.69, 1.319, 16.959], [4.33, 6.582, 17.059], [5.395, 2.44, 12.646], [3.363, 10.522, 12.001], [7.274, 6.834, 14.115], [8.381, 7.542, 15.78], [10.38, 7.356, 12.184], [5.445, 2.972, 19.266], [7.416, 3.157, 12.885], [9.293, 4.744, 11.771], [3.611, 3.652, 12.227], [1.181, 4.931, 14.969], [0.948, 7.082, 15.72], [6.528, 10.627, 15.853], [1.79, 3.144, 12.545]]}, "run_times": ["melt and quench of 2 cells with the learned potential PET-MAD, 64 runs (162 atoms): 3,751 to 5,517 s each on 4 vCPUs (AMD EPYC).", "r²SCAN relaxation, 128 runs (162 atoms): 134 to 1,151 s each on 16 vCPUs (AMD EPYC, Intel Xeon).", "HSE06 single point, 4 runs (162 atoms): 426 to 586 s each on 16 vCPUs (AMD EPYC)."]}